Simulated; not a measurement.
{"formula": "C11H9BrN2O2", "space_group": "P-1", "property": "Bader charges", "method": {"name": "r²SCAN+rVV10, with Bader's analysis of the density", "program": "our DFT code", "known_error": "In our tests on over 100 crystals, our DFT code's and VASP's mean charges of an element differed by 0.01 e in the median, and by about 0.3 e at most, in perchlorates, where our DFT code's match a calculation with all the electrons."}, "notes": ["Sites are numbered by element in the order of the structure's list, and are given only where an element's atoms differ by 0.05 e or more.", "A Bader charge is not an oxidation state: in a salt it's usually smaller, and in an alloy it also counts how the atoms share the space.", "Our own script averages the atoms' charges, and gives any maximum of the density on a bond between two like atoms of a non-metal or metalloid to those atoms.", "The remaining notes are on the crystal's structure and ground state.", "In a crystal of molecules, the gap in r²SCAN+rVV10 was typically 35 to 45% narrower than by G₀W₀ in our tests."], "values": {"mean_charges_e": {"C": 0.32, "H": 0.19, "O": -1.22, "N": -1.33, "Br": -0.11}, "charges_of_unlike_sites_e": {"C1": 1.49, "C2": 0.02, "C3": 0.38, "C4": 0.72, "C5": -0.02, "C6": 0.12, "C7": -0.02, "C8": -0.12, "C9": 0.0, "C10": 0.01, "C11": 0.91, "H1": 0.07, "H2": 0.07, "H3": 0.05, "H4": 0.5, "H5": 0.65, "H6": 0.09, "H7": 0.11, "H8": 0.08, "H9": 0.1}, "mean_basin_volumes_Å3": {"C": 9.5, "H": 5.3, "O": 16.0, "N": 16.3, "Br": 36.5}}, "structure": {"cell": {"a": 4.871, "b": 9.219, "c": 11.614, "alpha": 79.02, "beta": 84.77, "gamma": 86.33}, "sites": [["C", "2i", 0.0055, 0.1888, 0.0976], ["C", "2i", 0.0394, 0.4441, 0.6882], ["C", "2i", 0.0358, 0.3346, 0.8954], ["C", "2i", 0.0538, 0.9692, 0.7059], ["C", "2i", 0.0644, 0.6557, 0.2151], ["C", "2i", 0.1366, 0.9286, 0.8197], ["C", "2i", 0.1876, 0.0821, 0.6139], ["C", "2i", 0.245, 0.5348, 0.7026], ["C", "2i", 0.241, 0.4286, 0.9079], ["C", "2i", 0.3455, 0.5283, 0.8113], ["C", "2i", 0.3458, 0.0066, 0.8523], ["H", "2i", 0.0413, 0.5497, 0.3965], ["H", "2i", 0.0322, 0.1628, 0.575], ["H", "2i", 0.3439, 0.138, 0.6477], ["H", "2i", 0.2337, 0.8278, 0.0345], ["H", "2i", 0.2146, 0.1702, 0.2541], ["H", "2i", 0.226, 0.7268, 0.225], ["H", "2i", 0.3196, 0.4235, 0.9924], ["H", "2i", 0.2807, 0.0279, 0.5429], ["H", "2i", 0.5061, 0.5995, 0.8216], ["O", "2i", 0.1508, 0.0935, 0.327], ["O", "2i", 0.1999, 0.2486, 0.1313], ["N", "2i", 0.0791, 0.7711, 0.0121], ["N", "2i", 0.4855, 0.9259, 0.121], ["Br", "2i", 0.3977, 0.671, 0.5716]], "relaxed_in": "r²SCAN+rVV10", "starting_structure": "a measured one from the Crystallography Open Database"}, "ground_state": {"method": "r²SCAN+rVV10", "program": "our DFT code", "energy_above_hull_meV_per_atom": 278, "magnetic_order": "none"}, "notes_on_the_results": {"notes": ["The remaining notes are on the crystal's structure and ground state.", "Its volume ends 6% smaller than in the measured structure from which it began. The calculation leaves out thermal and zero-point expansion."]}, "run_times": {"this_property": ["Our DFT code, r²SCAN+rVV10 single point with Bader charges (50 atoms, 84 k-points): 45 s on 16 vCPUs (Intel Xeon)."]}}